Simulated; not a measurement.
{"formula": "Sr3FeRhO6", "space_group": "R-3c", "property": "band gap", "method": {"name": "HSE06, without phonons or spin–orbit coupling", "program": "dft", "known_error": "In our tests on 44 magnetic insulators of 3d metals, HSE06 missed the measured gap, mostly an edge of absorption, by 0.7 eV on average, and was usually too wide."}, "notes": ["Excitations within a partly filled d shell can absorb light far below this gap.", "The remaining notes are on the crystal's structure and ground state.", "r²SCAN+U can choose the wrong magnetic order, or give one to a crystal that really has none."], "caution": "The crystal's structure or ground state is in some doubt; see the notes after the results.", "structure": {"cell": {"a": 9.599, "c": 10.982}, "sites": [["Sr", "18e", 0.3702, 0, 0.25], ["Fe", "6a", 0, 0, 0.25], ["Rh", "6b", 0, 0, 0], ["O", "36f", 0.0198, 0.1704, 0.3786]], "relaxed_in": "r²SCAN+U (U = 2.5 eV on Fe)", "starting_structure": "a guess, made by putting other elements into another crystal's structure, and relaxing or resizing it with learned potentials"}, "values": {"band_gap_eV": 2.73, "gap_type": "direct", "valence_top_at": "Γ", "conduction_bottom_at": "Γ", "least_direct_gap_eV": 2.73, "sizes_of_the_largest_moments_within_atomic_spheres_μB": {"Fe": 4.01, "O": 0.12}}, "ground_state": {"method": "r²SCAN+U", "program": "dft", "energy_above_hull_meV_per_atom": 0, "band_gap_eV": 1.61, "magnetic_order": "ferromagnetic", "kind_of_order_is_decided_in_this_method": false}, "notes_on_the_results": {"notes": ["Both edges belong to the minority spin.", "The remaining notes are on the crystal's structure and ground state.", "The magnetic order is undecided, since the lowest states are too close to rank with confidence.", "The gap depends on the order: in r²SCAN+U and on the same k-points, another state, with opposed spins and no net moment, has a gap that is 0.13 eV wider."]}, "run_times": {"this_property": ["HSE06 single point with band energies (22 atoms, 32 k-points, bands at 1 k-point, spin-polarised): 45 s on 16 vCPUs (AMD EPYC)."]}}